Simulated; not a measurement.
{"formula": "Li3TlTiS4", "space_group": "P-43m", "property": "point defect", "of": {"defect": "Mg on Li's site"}, "method": {"name": "HSE06 supercell at one k-point, with the atoms held where r²SCAN+rVV10 left them after a search in PBEsol, and corrected for its size, with a higher spin's energy counted from its closed shell's by a second code", "program": "VASP 6.6.1, with our DFT code for the band gap and the permittivities, our DFT code for the energy of a higher spin against its closed shell, and pydefect 0.10.1 for the correction", "known_error": "Twenty donors' levels were 0.13 eV from measured ones on average, but the eight deeper than 0.1 eV were 0.3 off and the worst 1.2. None of those checks against measurement had a state whose energy was counted from its closed shell's by a second code, as one is here."}, "notes": ["Charges from +1 to −1 were calculated, in a supercell of 54 atoms whose images lie 10.5 Å apart. There, at one mean-value k-point, away from Γ, VASP relaxed eight defect structures with PBEsol, and then, with r²SCAN+rVV10, the best at each charge that the defect held. A relaxation stops, often at its first step in the second functional, once it is predicted to gain under 4 meV more in the first or 8 meV in the second, and that gain is counted. One that runs out of steps may have up to 50 meV left. The size correction (after Kumagai and Oba) uses a static permittivity of 7.6.", "The remaining notes are on the crystal's structure and ground state.", "The gap in r²SCAN+rVV10 is typically 20 to 30% too narrow, by our tests."], "caution": "Some of these results are doubtful; see the notes after them.", "values": {"host_band_gap_eV": 3.6, "stable_charges": [1, 0, -1], "further_charges_may_be_stable": true, "transition_levels": [{"charges": "+1/0", "above_valence_band_eV": 2.86, "below_conduction_band_eV": 0.74}, {"charges": "0/-1", "above_valence_band_eV": 3.0, "below_conduction_band_eV": 0.61}]}, "structure": {"cell": {"a": 6.075}, "sites": [["Li", "3c", 0, 0.5, 0.5], ["Tl", "1a", 0, 0, 0], ["Ti", "1b", 0.5, 0.5, 0.5], ["S", "4e", 0.2869, 0.2869, 0.2869]], "relaxed_in": "r²SCAN+rVV10", "starting_structure": "a calculated one, made by putting other elements into a structure from the Materials Project or the Crystallography Open Database and relaxing it with the learned potential PET-OMat"}, "ground_state": {"method": "r²SCAN+rVV10", "program": "our DFT code", "energy_above_hull_meV_per_atom": 75, "magnetic_order": "none"}, "notes_on_the_results": {"notes": ["VASP then ran HSE06 on three of the defect's structures and on the perfect cell, with the atoms held. Those are the states that were stable in r²SCAN or might become so, and the hybrid hasn't tested any other charge. The valence-band top is the perfect cell's highest level, moved by r²SCAN's step from its k-point to the true top, and the gap of 3.6 eV is HSE06's by our DFT code. These values leave out spin–orbit coupling.", "As the Fermi level rises through the gap, the defect's charge goes from +1 to 0, then −1. (+1/0) lies 2.86 eV above the valence-band top and 0.74 eV below the conduction-band bottom. (0/−1) lies 3.00 eV above the valence-band top and 0.61 eV below the conduction-band bottom.", "At a charge of +1, it has 4 S at 2.49 Å and 2 Ti at 3.05 Å, where Li had 4 S at 2.53 Å and 2 Ti at 3.04 Å. At a charge of 0, with one unpaired electron and 85% of the atoms' spin on one Ti, it has 4 S at 2.47 Å and 2 Ti at 3.11 Å, where Li had 4 S at 2.53 Å and 2 Ti at 3.04 Å. At a charge of −1, with two unpaired electrons and 81% of the atoms' spin on two Ti, it has 4 S at 2.48 Å and 2 Ti at 3.12 Å, where Li had 4 S at 2.53 Å and 2 Ti at 3.04 Å.", "Where a closed shell's last filled and first empty orbitals lay close in energy and were at least partly localised, our DFT code relaxed it in r²SCAN+rVV10 both without spin and as a triplet. For the charge of −1, where they lay 0.09 eV apart, the triplet was then relaxed in VASP too, and there it lies 0.97 eV lower than the closed shell once the spread carriers have moved with the band edges (0.20 eV lower before), and so takes its place. Our DFT code then ran HSE06 on both spins, each held at its own structure in r²SCAN+rVV10. The higher spin's energy is VASP's for the closed shell plus our DFT code's difference, and its atoms' spins are our DFT code's, by Hirshfeld's partition. In HSE06 the triplet at −1 is 0.91 eV lower than the closed shell, and takes its place. No state with opposed spins and no net moment was sought.", "At a charge of 0, HSE06 leaves a force of 1.0 eV/Å, net of any in the perfect cell, on an atom, so that state might gain up to some tenths of an eV by relaxing.", "At a charge of −1 the extra electrons spread widely from each of the search's usual starting structures that settled in PBEsol, whose conduction band lies too low. So three distorted starting structures were relaxed again at a k-point where that band lies 0.16 eV higher. None gave a settled structure with those electrons localised in the gap. The triplet at that charge comes from a separate test. A DX centre isn't ruled out.", "Each charge's spin was chosen at a k-point that splits degenerate levels, and in PBEsol unless another came close there or a triplet was run as above, so a higher one may be the true one. Only the nearest neighbours are listed, so longer bonds may be left out.", "The charge 0 is stable by only 0.07 eV, which is within this method's error, so it may not be stable at all. In such a compound of Tl, HSE06's gap may be too wide as well as too narrow, and the levels' depths err with it."]}, "run_times": {"this_property": ["Our DFT code, r²SCAN single point, 2 runs (9 atoms): 7 s (256 k-points) and 8 s (54 k-points) on 4 vCPUs (AMD EPYC).", "Our DFT code, r²SCAN single point with band energies, 3 runs (9 atoms): from 8 s (54 k-points, bands at 19 k-points) to 8 s (5×5×5 k-mesh, bands at 4 k-points) on 4 vCPUs, summing to 24 s.", "Our DFT code, HSE06 single point with band energies, 2 runs (9 atoms, 54 k-points): 23 s (bands at 2 k-points) and 30 s (bands at 1 k-point) on 16 vCPUs (Intel Xeon).", "Our DFT code, r²SCAN DFPT Γ-point phonons, permittivity and Born charges with their ground state (9 atoms, 5×5×5 k-mesh, further k-points of its own for the field's response): 20 s on 16 vCPUs (Intel Xeon).", "pydefect, finite-size charge corrections, 13 runs: 2 to 3 s each on 4 vCPUs (AMD EPYC), summing to 33 s.", "Our DFT code, r²SCAN+rVV10 relaxation of a supercell's atoms, to compare its spins, 2 runs (54 atoms, 1 k-point): 49 s (1 step) and 3.9 min (spin-polarised, 3 steps) on 4 vCPUs (Intel Xeon).", "Our DFT code, HSE06 single point of a supercell, to compare its spins, 2 runs (54 atoms, 1 k-point): 74 s and 5.0 min (spin-polarised) on 4 vCPUs (Intel Xeon).", "Its runs, timed or not, include those on the perfect crystal, and the semilocal search for the defect's structures."]}}